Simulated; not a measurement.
{"series": "A free film of polar orthorhombic (Pca2₁) HfO2 with (100) faces, at its crystal's own lattice, bare", "what_changes": "the thickness", "about": "These values are gathered from the members' own records, and the series may have further members that aren't given here. A pair of members is compared in the methods that have both. The methods disagree on it if two put it in opposite orders, each by more than any stated margin, and it's otherwise too close to tell if one is within that margin. Signs are counted likewise. A percentage is null where the mean size is within the margin. Agreement between methods doesn't show that they're right.", "quantities": [{"quantity": "the mean surface energy of its two faces, in J/m²", "methods_and_checks": ["Single points, in VASP unless another code is named, on r²SCAN+rVV10 structures that the learned potential PET-MAD searched, at 0 K with static nuclei. One-shot HSE06 is HSE06's energy and levels on r²SCAN+rVV10's orbitals, without self-consistency. r²SCAN+rVV10's bare surface energies, as means over Wulff shapes, against 17 measured on oxides, nearly all by calorimetry on powders: 28% off on average (our mark is 25%), and 7 are too large in size; the changes between them are 79% off (mark 50%), and 37 of 49 go the right way. This missed our marks. The measurements disagree too: monoclinic ZrO2 has 3.45 J/m² by its heat of solution (Radha et al., 2009), and 1.93 by that of adsorbing water (Drazin and Castro, 2015). r²SCAN+rVV10's shifts of the outer atoms, against 18 from diffraction on TiO2, Al2O3, MgO and ZnO: 64% off on average (our mark is 40%), and 12 are too large in size; 16 of 18 have the right sign. This missed our marks. A search with twice the effort, from another seed, found a lower form, by over 0.02 J/m², in 0 of 40 bare films that keep their phase. The largest gain was 0.00 J/m², or 0% of their mean surface energy. The records give the forms so found, but a film with no such start may have missed as much."], "members": [{"member": "2 layers", "note": "It has left its phase, as it was cut."}, {"member": "3 layers", "note": "A film that we count as having left this phase is 0.88 J/m² lower in r²SCAN+rVV10. Any faces with which it leaves its phase are passed over, so its faces needn't be those that it has at other thicknesses. The lowest form with which it passes our marks differs from those of the like films of Hf0.5Zr0.5O2 and ZrO2.", "r²SCAN+rVV10": 2.739, "r²SCAN": 2.485, "PBEsol": 2.329, "LDA": 2.568, "one-shot HSE06": 2.328, "HSE06": 2.32}, {"member": "4 layers", "r²SCAN+rVV10": 1.941, "r²SCAN": 1.658, "PBEsol": 1.596, "LDA": 1.88, "one-shot HSE06": 1.486, "HSE06": 1.48}, {"member": "5 layers", "r²SCAN+rVV10": 1.971, "r²SCAN": 1.687, "PBEsol": 1.62, "LDA": 1.899, "one-shot HSE06": 1.517, "HSE06": 1.511}, {"member": "6 layers", "note": "A film that we count as having left this phase is 0.06 J/m² lower in r²SCAN+rVV10.", "r²SCAN+rVV10": 1.987, "r²SCAN": 1.702, "PBEsol": 1.633, "LDA": 1.912, "one-shot HSE06": 1.531, "HSE06": 1.525}, {"member": "7 layers", "r²SCAN+rVV10": 1.989, "r²SCAN": 1.704, "PBEsol": 1.634, "LDA": 1.913, "one-shot HSE06": 1.534, "HSE06": 1.528}, {"member": "8 layers", "r²SCAN+rVV10": 1.994, "r²SCAN": 1.709, "PBEsol": 1.638, "LDA": 1.915, "one-shot HSE06": 1.539, "HSE06": 1.533}, {"member": "12 layers", "r²SCAN+rVV10": 1.993, "r²SCAN": 1.707, "PBEsol": 1.638, "LDA": 1.918, "one-shot HSE06": 1.537}], "agreement": {"margin": 0.02, "all methods": {"on_each_member's_sign": {"agree": 7, "disagree": 0}, "on_each_pair's_order": {"agree": 10, "disagree": 0, "too_close_to_tell": 11}}, "r²SCAN against r²SCAN+rVV10": {"on_each_member's_sign": {"agree": 7, "disagree": 0}, "on_each_pair's_order": {"agree": 12, "disagree": 0, "too_close_to_tell": 9}, "mean_difference": -0.28, "mean_absolute_difference_as_percent_of_the_mean_size": 13.4, "mean_absolute_difference_in_changes_between_members_as_percent_of_their_mean_size": 4.1}, "PBEsol against r²SCAN+rVV10": {"on_each_member's_sign": {"agree": 7, "disagree": 0}, "on_each_pair's_order": {"agree": 11, "disagree": 0, "too_close_to_tell": 10}, "mean_difference": -0.361, "mean_absolute_difference_as_percent_of_the_mean_size": 17.3, "mean_absolute_difference_in_changes_between_members_as_percent_of_their_mean_size": 8.4}, "LDA against r²SCAN+rVV10": {"on_each_member's_sign": {"agree": 7, "disagree": 0}, "on_each_pair's_order": {"agree": 10, "disagree": 0, "too_close_to_tell": 11}, "mean_difference": -0.087, "mean_absolute_difference_as_percent_of_the_mean_size": 4.2, "mean_absolute_difference_in_changes_between_members_as_percent_of_their_mean_size": 14.1}, "one-shot HSE06 against r²SCAN+rVV10": {"on_each_member's_sign": {"agree": 7, "disagree": 0}, "on_each_pair's_order": {"agree": 12, "disagree": 0, "too_close_to_tell": 9}, "mean_difference": -0.449, "mean_absolute_difference_as_percent_of_the_mean_size": 21.5, "mean_absolute_difference_in_changes_between_members_as_percent_of_their_mean_size": 5.7}, "HSE06 against r²SCAN+rVV10": {"on_each_member's_sign": {"agree": 6, "disagree": 0}, "on_each_pair's_order": {"agree": 10, "disagree": 0, "too_close_to_tell": 5}, "mean_difference": -0.454, "mean_absolute_difference_as_percent_of_the_mean_size": 21.6, "mean_absolute_difference_in_changes_between_members_as_percent_of_their_mean_size": 5.4}}}, {"quantity": "the film's energy over the compound's usual crystal, in meV per cation", "methods_and_checks": ["Single points, in VASP unless another code is named, on r²SCAN+rVV10 structures that the learned potential PET-MAD searched, at 0 K with static nuclei. One-shot HSE06 is HSE06's energy and levels on r²SCAN+rVV10's orbitals, without self-consistency. r²SCAN+rVV10's bare surface energies, as means over Wulff shapes, against 17 measured on oxides, nearly all by calorimetry on powders: 28% off on average (our mark is 25%), and 7 are too large in size; the changes between them are 79% off (mark 50%), and 37 of 49 go the right way. This missed our marks. The measurements disagree too: monoclinic ZrO2 has 3.45 J/m² by its heat of solution (Radha et al., 2009), and 1.93 by that of adsorbing water (Drazin and Castro, 2015). r²SCAN+rVV10's shifts of the outer atoms, against 18 from diffraction on TiO2, Al2O3, MgO and ZnO: 64% off on average (our mark is 40%), and 12 are too large in size; 16 of 18 have the right sign. This missed our marks. A search with twice the effort, from another seed, found a lower form, by over 0.02 J/m², in 0 of 40 bare films that keep their phase. The largest gain was 0.00 J/m², or 0% of their mean surface energy. The records give the forms so found, but a film with no such start may have missed as much."], "members": [{"member": "2 layers", "note": "It has left its phase, as it was cut.", "r²SCAN+rVV10": 1411.3, "r²SCAN": 1224.8, "PBEsol": 1170.8, "LDA": 1371.5, "one-shot HSE06": 1098.0, "HSE06": 1094.4}, {"member": "3 layers", "note": "A film that we count as having left this phase is 0.88 J/m² lower in r²SCAN+rVV10. Any faces with which it leaves its phase are passed over, so its faces needn't be those that it has at other thicknesses. The lowest form with which it passes our marks differs from those of the like films of Hf0.5Zr0.5O2 and ZrO2.", "r²SCAN+rVV10": 1484.3, "r²SCAN": 1367.9, "PBEsol": 1284.4, "LDA": 1398.2, "one-shot HSE06": 1295.4, "HSE06": 1291.7}, {"member": "4 layers", "r²SCAN+rVV10": 809.8, "r²SCAN": 715.3, "PBEsol": 689.2, "LDA": 789.7, "one-shot HSE06": 657.7, "HSE06": 655.9}, {"member": "5 layers", "r²SCAN+rVV10": 666.4, "r²SCAN": 593.8, "PBEsol": 570.9, "LDA": 647.6, "one-shot HSE06": 550.3, "HSE06": 548.8}, {"member": "6 layers", "note": "A film that we count as having left this phase is 0.06 J/m² lower in r²SCAN+rVV10.", "r²SCAN+rVV10": 566.9, "r²SCAN": 508.9, "PBEsol": 489.2, "LDA": 551.1, "one-shot HSE06": 474.3, "HSE06": 473.2}, {"member": "7 layers", "r²SCAN+rVV10": 492.9, "r²SCAN": 445.6, "PBEsol": 428.2, "LDA": 479.6, "one-shot HSE06": 417.5, "HSE06": 416.6}, {"member": "8 layers", "r²SCAN+rVV10": 437.8, "r²SCAN": 398.5, "PBEsol": 382.8, "LDA": 426.1, "one-shot HSE06": 375.3, "HSE06": 374.6}, {"member": "12 layers", "r²SCAN+rVV10": 306.7, "r²SCAN": 285.9, "PBEsol": 275.2, "LDA": 300.6, "one-shot HSE06": 273.8}], "agreement": {"margin": 3.0, "all methods": {"on_each_member's_sign": {"agree": 8, "disagree": 0}, "on_each_pair's_order": {"agree": 28, "disagree": 0}}, "r²SCAN against r²SCAN+rVV10": {"on_each_member's_sign": {"agree": 8, "disagree": 0}, "on_each_pair's_order": {"agree": 28, "disagree": 0}, "mean_difference": -79.4, "mean_absolute_difference_as_percent_of_the_mean_size": 10.3, "mean_absolute_difference_in_changes_between_members_as_percent_of_their_mean_size": 12.0}, "PBEsol against r²SCAN+rVV10": {"on_each_member's_sign": {"agree": 8, "disagree": 0}, "on_each_pair's_order": {"agree": 28, "disagree": 0}, "mean_difference": -111.0, "mean_absolute_difference_as_percent_of_the_mean_size": 14.3, "mean_absolute_difference_in_changes_between_members_as_percent_of_their_mean_size": 16.8}, "LDA against r²SCAN+rVV10": {"on_each_member's_sign": {"agree": 8, "disagree": 0}, "on_each_pair's_order": {"agree": 28, "disagree": 0}, "mean_difference": -26.5, "mean_absolute_difference_as_percent_of_the_mean_size": 3.4, "mean_absolute_difference_in_changes_between_members_as_percent_of_their_mean_size": 5.1}, "one-shot HSE06 against r²SCAN+rVV10": {"on_each_member's_sign": {"agree": 8, "disagree": 0}, "on_each_pair's_order": {"agree": 28, "disagree": 0}, "mean_difference": -129.0, "mean_absolute_difference_as_percent_of_the_mean_size": 16.7, "mean_absolute_difference_in_changes_between_members_as_percent_of_their_mean_size": 20.1}, "HSE06 against r²SCAN+rVV10": {"on_each_member's_sign": {"agree": 7, "disagree": 0}, "on_each_pair's_order": {"agree": 21, "disagree": 0}, "mean_difference": -145.0, "mean_absolute_difference_as_percent_of_the_mean_size": 17.3, "mean_absolute_difference_in_changes_between_members_as_percent_of_their_mean_size": 20.2}}}, {"quantity": "the film's gap, in eV", "methods_and_checks": ["Single points, in VASP unless another code is named, on r²SCAN+rVV10 structures that the learned potential PET-MAD searched, at 0 K with static nuclei. One-shot HSE06 is HSE06's energy and levels on r²SCAN+rVV10's orbitals, without self-consistency. The crystals' ionisation energies in HSE06, one-shot or self-consistent, against 9 from photoemission on oxides and GaN: 7% off on average (our mark is 10%), and 3 are too large in size; the changes between them are 71% off (mark 50%), and 24 of 27 go the right way. This missed our marks. A search with twice the effort, from another seed, found a lower form, by over 0.02 J/m², in 0 of 40 bare films that keep their phase. The largest gain was 0.00 J/m², or 0% of their mean surface energy. The records give the forms so found, but a film with no such start may have missed as much. One-shot gaps are wider than self-consistent ones by 10% in TiO2, 32% in CeO2, and within 5% of them in our other compounds that had both."], "members": [{"member": "2 layers", "note": "It has left its phase, as it was cut.", "r²SCAN+rVV10": 4.65, "one-shot HSE06": 5.9, "HSE06": 5.79}, {"member": "3 layers", "note": "A film that we count as having left this phase is 0.88 J/m² lower in r²SCAN+rVV10. Any faces with which it leaves its phase are passed over, so its faces needn't be those that it has at other thicknesses. The lowest form with which it passes our marks differs from those of the like films of Hf0.5Zr0.5O2 and ZrO2.", "r²SCAN+rVV10": 3.65, "one-shot HSE06": 4.76, "HSE06": 4.65}, {"member": "4 layers", "r²SCAN+rVV10": 4.35, "one-shot HSE06": 5.6, "HSE06": 5.48}, {"member": "5 layers", "r²SCAN+rVV10": 4.3, "one-shot HSE06": 5.55, "HSE06": 5.43}, {"member": "6 layers", "note": "A film that we count as having left this phase is 0.06 J/m² lower in r²SCAN+rVV10.", "r²SCAN+rVV10": 4.29, "one-shot HSE06": 5.54, "HSE06": 5.42}, {"member": "7 layers", "r²SCAN+rVV10": 4.29, "one-shot HSE06": 5.53, "HSE06": 5.42}, {"member": "8 layers", "r²SCAN+rVV10": 4.29, "one-shot HSE06": 5.53, "HSE06": 5.41}, {"member": "12 layers", "r²SCAN+rVV10": 4.29, "one-shot HSE06": 5.54}], "agreement": {"margin": 0.05, "all methods": {"on_each_member's_sign": {"agree": 8, "disagree": 0}, "on_each_pair's_order": {"agree": 17, "disagree": 0, "too_close_to_tell": 11}}, "one-shot HSE06 against r²SCAN+rVV10": {"on_each_member's_sign": {"agree": 8, "disagree": 0}, "on_each_pair's_order": {"agree": 17, "disagree": 0, "too_close_to_tell": 11}, "mean_difference": 1.23, "mean_absolute_difference_as_percent_of_the_mean_size": 28.8, "mean_absolute_difference_in_changes_between_members_as_percent_of_their_mean_size": 14.5}, "HSE06 against r²SCAN+rVV10": {"on_each_member's_sign": {"agree": 7, "disagree": 0}, "on_each_pair's_order": {"agree": 14, "disagree": 0, "too_close_to_tell": 7}, "mean_difference": 1.11, "mean_absolute_difference_as_percent_of_the_mean_size": 26.1, "mean_absolute_difference_in_changes_between_members_as_percent_of_their_mean_size": 14.1}}}, {"quantity": "the crystal's ionisation energy through the film's faces, as their mean, in eV", "methods_and_checks": ["Single points, in VASP unless another code is named, on r²SCAN+rVV10 structures that the learned potential PET-MAD searched, at 0 K with static nuclei. One-shot HSE06 is HSE06's energy and levels on r²SCAN+rVV10's orbitals, without self-consistency. The crystals' ionisation energies in HSE06, one-shot or self-consistent, against 9 from photoemission on oxides and GaN: 7% off on average (our mark is 10%), and 3 are too large in size; the changes between them are 71% off (mark 50%), and 24 of 27 go the right way. This missed our marks. A search with twice the effort, from another seed, found a lower form, by over 0.02 J/m², in 0 of 40 bare films that keep their phase. The largest gain was 0.00 J/m², or 0% of their mean surface energy. The records give the forms so found, but a film with no such start may have missed as much. One-shot gaps are wider than self-consistent ones by 10% in TiO2, 32% in CeO2, and within 5% of them in our other compounds that had both."], "members": [{"member": "2 layers", "note": "It has left its phase, as it was cut."}, {"member": "3 layers", "note": "A film that we count as having left this phase is 0.88 J/m² lower in r²SCAN+rVV10. Any faces with which it leaves its phase are passed over, so its faces needn't be those that it has at other thicknesses. The lowest form with which it passes our marks differs from those of the like films of Hf0.5Zr0.5O2 and ZrO2.", "r²SCAN+rVV10": 7.59, "one-shot HSE06": 8.35, "HSE06": 8.34}, {"member": "4 layers", "r²SCAN+rVV10": 7.94, "one-shot HSE06": 8.7, "HSE06": 8.69}, {"member": "5 layers", "r²SCAN+rVV10": 8.02, "one-shot HSE06": 8.78, "HSE06": 8.77}, {"member": "6 layers", "note": "A film that we count as having left this phase is 0.06 J/m² lower in r²SCAN+rVV10.", "r²SCAN+rVV10": 8.04, "one-shot HSE06": 8.8, "HSE06": 8.79}, {"member": "7 layers", "r²SCAN+rVV10": 8.05, "one-shot HSE06": 8.81, "HSE06": 8.81}, {"member": "8 layers", "r²SCAN+rVV10": 8.04, "one-shot HSE06": 8.79, "HSE06": 8.79}, {"member": "12 layers", "r²SCAN+rVV10": 8.04, "one-shot HSE06": 8.8}], "agreement": {"margin": 0.05, "all methods": {"on_each_member's_sign": {"agree": 7, "disagree": 0}, "on_each_pair's_order": {"agree": 11, "disagree": 0, "too_close_to_tell": 10}}, "one-shot HSE06 against r²SCAN+rVV10": {"on_each_member's_sign": {"agree": 7, "disagree": 0}, "on_each_pair's_order": {"agree": 11, "disagree": 0, "too_close_to_tell": 10}, "mean_difference": 0.759, "mean_absolute_difference_as_percent_of_the_mean_size": 9.5, "mean_absolute_difference_in_changes_between_members_as_percent_of_their_mean_size": 1.9}, "HSE06 against r²SCAN+rVV10": {"on_each_member's_sign": {"agree": 6, "disagree": 0}, "on_each_pair's_order": {"agree": 9, "disagree": 0, "too_close_to_tell": 6}, "mean_difference": 0.752, "mean_absolute_difference_as_percent_of_the_mean_size": 9.5, "mean_absolute_difference_in_changes_between_members_as_percent_of_their_mean_size": 1.9}}}, {"quantity": "the mean surface stress, in N/m", "methods_and_checks": ["Single points, in VASP unless another code is named, on r²SCAN+rVV10 structures that the learned potential PET-MAD searched, at 0 K with static nuclei. One-shot HSE06 is HSE06's energy and levels on r²SCAN+rVV10's orbitals, without self-consistency. It hasn't been checked against measurements. A search with twice the effort, from another seed, found a lower form, by over 0.02 J/m², in 0 of 40 bare films that keep their phase. The largest gain was 0.00 J/m², or 0% of their mean surface energy. The records give the forms so found, but a film with no such start may have missed as much."], "members": [{"member": "2 layers", "note": "It has left its phase, as it was cut."}, {"member": "3 layers", "note": "A film that we count as having left this phase is 0.88 J/m² lower in r²SCAN+rVV10. Any faces with which it leaves its phase are passed over, so its faces needn't be those that it has at other thicknesses. The lowest form with which it passes our marks differs from those of the like films of Hf0.5Zr0.5O2 and ZrO2.", "r²SCAN+rVV10": -1.03}, {"member": "4 layers", "r²SCAN+rVV10": 1.15}, {"member": "5 layers", "r²SCAN+rVV10": 1.14}, {"member": "6 layers", "note": "A film that we count as having left this phase is 0.06 J/m² lower in r²SCAN+rVV10.", "r²SCAN+rVV10": 1.2}, {"member": "7 layers", "r²SCAN+rVV10": 1.25}, {"member": "8 layers", "r²SCAN+rVV10": 1.24}, {"member": "12 layers", "r²SCAN+rVV10": 1.34}]}, {"quantity": "the polar shift in the film's middle, as a percentage of the crystal's", "methods_and_checks": ["Single points, in VASP unless another code is named, on r²SCAN+rVV10 structures that the learned potential PET-MAD searched, at 0 K with static nuclei. One-shot HSE06 is HSE06's energy and levels on r²SCAN+rVV10's orbitals, without self-consistency. It hasn't been checked against measurements. A search with twice the effort, from another seed, found a lower form, by over 0.02 J/m², in 0 of 40 bare films that keep their phase. The largest gain was 0.00 J/m², or 0% of their mean surface energy. The records give the forms so found, but a film with no such start may have missed as much."], "members": [{"member": "2 layers", "note": "It has left its phase, as it was cut."}, {"member": "3 layers", "note": "A film that we count as having left this phase is 0.88 J/m² lower in r²SCAN+rVV10. Any faces with which it leaves its phase are passed over, so its faces needn't be those that it has at other thicknesses. The lowest form with which it passes our marks differs from those of the like films of Hf0.5Zr0.5O2 and ZrO2.", "r²SCAN+rVV10": 112.0}, {"member": "4 layers", "r²SCAN+rVV10": 55.0}, {"member": "5 layers", "r²SCAN+rVV10": 79.0}, {"member": "6 layers", "note": "A film that we count as having left this phase is 0.06 J/m² lower in r²SCAN+rVV10.", "r²SCAN+rVV10": 87.0}, {"member": "7 layers", "r²SCAN+rVV10": 91.0}, {"member": "8 layers", "r²SCAN+rVV10": 93.0}, {"member": "12 layers", "r²SCAN+rVV10": 99.0}]}]}